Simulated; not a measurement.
{"formula": "Ba4HfAs4", "space_group": "P4_2/nmc", "property": "relaxed structure and formation energy", "method": {"name": "r²SCAN+rVV10", "program": "dft", "known_error": "On compounds with a large volume per atom in our tests, it missed measured formation enthalpies by 0.06 eV per atom and volumes by 1.7% on average. Its competing phases and elements may have used any of our builds. Put on one zero, their energies agreed within 0.13 meV per atom in nine of ten, but about one magnetic run in fifty ended in another state."}, "notes": ["A learned potential took the relaxation's first steps, and DFT finished it. No distortion of lower symmetry was looked for, except any that an order of spins or orbitals brings, so the crystal may be unstable against one.", "The values with spin–orbit coupling rest on a further run, with no atom moved. All the others leave it out.", "The hull is built from a list of measured and predicted phases of these elements, in the same method. Most of those were relaxed by a learned potential and then loosely by DFT, which in a few left the potential's cell as it was.", "In our tests the cohesive energies of 22 transition metals missed by 0.4 eV per atom on average, and a compound carries its elements' errors in proportion.", "The formation energy is relative to bcc Ba, hcp Hf and grey As."], "caution": "Some of these results are doubtful; see the notes after them.", "values": {"formation_energy_eV_per_atom": -1.348, "energy_above_hull_meV_per_atom": 21, "cohesive_energy_eV_per_atom": 4.44, "band_gap_eV": 1.03, "gap_is_direct": false, "least_direct_gap_eV": 1.05, "density_g_per_cm3": 5.42, "volume_Å3_per_atom": 34.96, "magnetic_order": "none", "formation_energy_with_spin_orbit_eV_per_atom": -1.349, "band_gap_with_spin_orbit_eV": 0.95, "least_direct_gap_with_spin_orbit_eV": 0.96, "dimensions_of_bonding": 3, "is_polar": false, "nearest_neighbours_Å": {"Hf–As": 2.58, "Ba–As": 3.32}, "neighbours": {"Ba": "6 As at 3.32 to 3.85 Å and 1 Hf at 3.52 Å [BaAs₆ octahedron, uneven bonds, angles 69 to 101°]", "Hf": "4 As at 2.58 Å [HfAs₄ tetrahedron]", "As": "1 Hf at 2.58 Å and 6 Ba at 3.32 to 3.85 Å"}, "lowest_mixture_of_other_formulas": [{"formula": "Ba3As2", "space_group": "I-42d", "share_of_atoms": 0.556, "formation_energy_eV_per_atom": -1.353, "structure_is_by_analogy": true}, {"formula": "BaHfAs2", "space_group": "R-3m", "share_of_atoms": 0.444, "formation_energy_eV_per_atom": -1.288, "structure_is_from": "Alexandria"}], "energy_above_that_mixture_meV_per_atom": -24}, "structure": {"origin_choice": 2, "cell": {"a": 9.409, "c": 7.109}, "sites": [["Ba", "8g", 0.25, 0.0255, 0.584], ["Hf", "2a", 0.75, 0.25, 0.75], ["As", "8g", 0.25, 0.5238, 0.0458]], "relaxed_in": "r²SCAN+rVV10", "before_relaxation": {"source": "a calculated one from the Alexandria database", "space_group": "P4_2/nmc", "origin_choice": 2, "cell": {"a": 9.493, "c": 7.22}, "sites": [["Ba", "8g", 0.25, 0.0253, 0.5856], ["Hf", "2a", 0.75, 0.25, 0.75], ["As", "8g", 0.25, 0.5245, 0.0455]]}}, "notes_on_the_results": {"notes": ["Through its 6 As, Ba shares a face with 1 Hf, edges with 12 Ba, and corners with 6 Ba (Ba–As–Ba 165°) and 3 Hf. Through its 4 As, Hf shares faces with 4 Ba, and corners with 12 Ba.", "The crystal lies 21 meV per atom above another structure of this formula, one built by analogy with a form of Ba₄TiAs₄, in space group P-43n. That structure has a formation energy of −1.369 eV per atom and 34.9 Å³ per atom, and is listed with 72 atoms in its primitive cell. On its own mesh of k-points, that structure's gap is 1.4 eV in r²SCAN+rVV10.", "The relaxed crystal is itself among the listed phases, one from Alexandria.", "No moments survive from a start with parallel spins.", "The band gap is indirect, from Γ to a point near k = (0, 0, 0.09). At their nearest, the two edges' k-points lie 0.08 Å⁻¹ apart. The least direct gap lies at Γ. Here k is in the reciprocal axes of the conventional cell.", "At its size, the gap in r²SCAN+rVV10 is typically 20 to 40% too narrow, by our tests, and can be under half the real one."]}, "run_times": {"relaxation_and_ground_state": ["The learned potential PET-MAD, first guess at the structure, which DFT may not use (18 atoms): 13 s on 4 vCPUs (Intel Xeon).", "r²SCAN+rVV10 single point, 3 runs (18 atoms): from 13 s (72 k-points) to 31 s (3×3×3 k-mesh) on 4 vCPUs, summing to 68 s.", "r²SCAN+rVV10 relaxation (18 atoms, 16 k-points, 6 steps): 27 s on 4 vCPUs (Intel Xeon 6975P-C).", "r²SCAN+rVV10 single point with band energies, 3 runs (18 atoms, 16 k-points): from 19 s (bands at 27 k-points) to 32 s (bands at 3 k-points) on 4 vCPUs, summing to 73 s.", "r²SCAN+rVV10+SOC single point with band energies (18 atoms, 3×3×3 k-mesh, bands at 11 k-points): 4 s on one H100 GPU.", "Together these used 12 vCPU-minutes and 4 s of an H100."]}}